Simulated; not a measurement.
{"film": "amorphous In–Ga oxide (In:Ga = 1:5)", "defect": "one added H", "method": "Plane-wave PAW DFT in VASP 6.6.1, with the potentials In_d, Ga_d_GW, Zn, O and H, at 450 eV, in a periodic amorphous cell of about 72 metal atoms, made self-consistent at the one k-point (¼, ¼, ¼). Each run begins with a rough one in PBEsol, which in a charged cell gives a BRMIX warning, as it starts from neutral atoms. Every run is a single point at a structure that r²SCAN relaxed in our DFT code, in a cell that a learned potential had quenched. A defect's structure is a minimum from a search about one site. It needn't be the lowest there, nor its charge the stable one. The cell has one defect for about 100 O, and a uniform background cancels any charge. Its O are matched to the perfect film's by the least movement, which also names any vacant site, and a distance from the defect is from the nearest of that site and its H. r²SCAN and LAK are meta-GGAs, and HSE06 is a screened hybrid. A shift is a core electron's binding energy, as XPS sees it, less its element's mean in the perfect cell. An initial-state shift has no hole, and is that of the depth of r²SCAN's 1s level, for the metals too. A shift with the hole comes from the cost in total energy of taking an electron from one atom's O 1s, In 3d, Ga 2p or Zn 2p shell and out of the cell, while the valence electrons relax, without spin, and the atoms and the other core electrons are held. That cost less the 1s level's depth is set against its mean over eight O, or two atoms of that metal, drawn at random from the perfect cell, and the difference is added to the initial-state shift. A defect's cell is aligned with the perfect one on the levels of the half of the atoms that lie furthest from the defect. The atoms described are any hydroxyl's O, the nearest metal to any H on metal and, where electrons are trapped, the nearby metal or pair of metals whose spheres gain most s electrons in r²SCAN. Beside an H, those must also match the metals that hold the electrons in our DFT code. If that leaves no O or no metal, the most changed one is added, which is that within 4 Å whose 1s level the defect moves most, up or down. In, Ga and Zn count as bonded to O within 2.65, 2.35 and 2.5 Å, and to H within 2.45, 2.2 and 2.25, and H to O within 1.3.", "film's_making": "The film is modelled by 8 cubic, periodic and stoichiometric cells of 180 atoms, with no surface and no hydrogen of their own. A learned potential cooled each from a melt, at 10 K/ps from 1,900 to 700 K, at no pressure. r²SCAN relaxed the cells to zero pressure, though a cube keeps a shear stress of about 1 GPa, and aged them: it put a vacancy (neutral, and +2) or a proton at each O, or a hydride beside each metal atom, relaxed, undid that and relaxed again, and kept any form that was over 0.04 eV lower with no O–O or metal–metal bond. A wider search can still find lower ones. A sputtered or ALD film isn't made so, and its structure may differ.", "known_errors": "An initial-state shift can have the wrong sign beside a defect: in our first 450 or so defects, r²SCAN's hole added 0.4 to 1.0 eV at a hydroxyl, and took 0.3 to 1.0 eV from a metal with trapped electrons, 0.2 ± 0.1 from a hydride's metal and 0.1 ± 0.2 from an O beside a vacancy. Beside a charged defect that was alone, with no free carriers, the shifts would be roughly 0.2 eV higher for each positive charge and lower for each negative one, which can be 100% of them, and that isn't added. The few drawn atoms leave the zero of the shifts with a hole unsure by about 0.04 eV, or 8% of a shift of 0.5 eV. In five defects' cells, a cutoff of 600 eV or four k-points moved r²SCAN's shifts by at most 0.01 eV, or 2% of their mean size. Between gases, such shifts were within about 5% of those of PySCF with all electrons, though each metal had only two or three gases. No larger cell was tried, and no second code has repeated a film.", "lab_check": "Against hydroxyls' measured O 1s shifts in eight crystalline hydroxides and oxyhydroxides, r²SCAN's were 14% (0.16 eV) off on average, mostly too small, which passes our bar of 25%. LAK's and HSE06's were 12% off. In amorphous InGaZnO₄, ZnGa₂O₄ and ZnAl₂O₄, seven separations of O 1s from a metal's line, less the same in that metal's own oxide, were 92% (0.23 eV) off in r²SCAN, which misses that bar, though the sources themselves scatter by 0.1 to 0.3 eV. The shifts of metal–metal bonds in GaSe and InSe had the right sign and were 33% too small, but are too few for a test. No shift at a vacancy or a hydride was checked.", "series": "XPS shifts: added H atoms in amorphous In–Ga oxide (In:Ga = 1:5)", "cell": {"name": "cell 8, site 111", "atoms_with_no_defect": "In12 Ga60 O108", "side_Å": 12.98, "film's_density_g/cm³": 5.5}, "charge": "+1", "hydrogen_is": "a hydroxyl", "atoms_within_4_Å_of_the_defect_or_described_below,_by_their_numbers_in_this_cell,_xyz_in_Å": "H 180: 0.00 0.00 0.00; O 111: -0.61 0.66 0.37; O 116: 0.14 -2.08 1.06; Ga 24: -2.42 0.22 0.29; O 120: 1.57 1.82 -0.51; Ga 45: -0.14 2.51 -0.20; O 80: 2.19 -0.44 1.24; Ga 28: 0.68 -0.73 2.42; O 160: 0.93 1.15 2.61; Ga 39: 2.36 1.47 1.21; O 132: -2.66 0.31 -1.50; Ga 44: 1.63 -2.91 0.41; O 75: -2.92 -1.42 0.91; O 81: -0.58 -0.34 -3.30; Ga 20: 2.39 1.30 -2.13; O 153: -1.10 -0.72 3.20; In 4: -1.60 -3.06 0.20; O 156: -1.96 2.83 -0.66; O 95: 2.44 -0.59 -2.56; Ga 65: -1.82 1.00 -3.00; O 79: 1.20 -3.23 -1.37; O 114: -3.17 1.49 1.44; O 148: -0.57 3.47 1.47; O 88: -2.03 -2.67 -2.06", "atoms": [{"line": "O 1s of atom 111", "is": "a hydroxyl's O", "neighbours_(and_how_many_O_each_metal_has)": "Ga at 1.87 Å (4 O), Ga at 1.99 Å (5 O); H at 0.969 Å", "from_the_defect_Å": 0.97, "in_the_perfect_film": "Ga at 1.82 Å (4 O), Ga at 1.90 Å (5 O), Ga at 1.92 Å (5 O)", "moved_from_there_Å": 0.13, "initial-state_shift_in_r²SCAN_eV": 1.08, "of_which_the_change_from_the_perfect_film_eV": 1.21, "shift_with_the_hole_eV": {"r²SCAN": 1.84, "LAK": 1.96, "HSE06": 1.86}}, {"line": "Ga 2p of atom 24", "is": "the most changed metal within 4 Å", "neighbours": "O at 1.81, 1.83, 1.86 and 1.87 Å; nearest metal Ga at 3.02 Å", "from_the_defect_Å": 2.45, "in_the_perfect_film": "O at 1.81, 1.82, 1.84 and 1.88 Å; nearest metal Ga at 3.03 Å", "moved_from_there_Å": 0.04, "initial-state_shift_in_r²SCAN_eV": 0.09, "of_which_the_change_from_the_perfect_film_eV": 0.32, "shift_with_the_hole_eV": {"r²SCAN": 0.17, "LAK": 0.13, "HSE06": 0.17}}], "other_atoms_within_4_Å": {"columns": "the atom (and its neighbours), its distance from the defect in Å, its initial-state shift in r²SCAN, and the change in that from the perfect film, in eV", "rows": ["O 116 (InGa2) 2.34 0.08 0.05", "O 120 (Ga3) 2.46 0.54 0.15", "Ga 45 (5 O) 2.52 0.47 0.17", "O 80 (Ga3) 2.55 -0.68 0.04", "Ga 28 (5 O) 2.62 -0.04 0.21", "O 160 (Ga3) 3.00 -0.31 0.09", "Ga 39 (5 O) 3.04 -0.06 0.03", "O 132 (InGa2) 3.07 -0.37 0.03", "Ga 44 (4 O) 3.37 -0.01 -0.01", "O 75 (InGa2) 3.37 0.14 0.16", "O 81 (Ga3) 3.37 -0.12 -0.01", "Ga 20 (4 O) 3.46 0.15 0.00", "O 153 (Ga3) 3.46 0.21 0.03", "In 4 (6 O) 3.46 0.12 0.14", "O 156 (Ga3) 3.51 -0.38 0.04", "O 95 (InGa2) 3.59 0.11 -0.01", "Ga 65 (4 O) 3.65 0.17 0.02", "O 79 (InGa2) 3.70 -0.27 0.09", "O 114 (Ga3) 3.78 0.48 0.15", "O 148 (Ga4) 3.81 1.00 0.11", "O 88 (InGa2) 3.94 -0.25 -0.07"]}, "initial-state_shifts_in_r²SCAN_of_the_cell's_107_O_other_than_a_hydroxyl's": {"mean_change_from_the_perfect_film_of_the_14_within_4_Å_eV": 0.06, "greatest_eV": {"here": 1.0, "at_the_same_sites_in_the_perfect_film": 0.89}, "number_over_+0.8_eV": {"here": 1, "at_the_same_sites_in_the_perfect_film": 1}}, "rough_addition_to_the_shifts_beside_the_defect_if_it_were_alone,_with_no_background_or_free_carriers,_as_a_point_charge_in_the_film's_calculated_static_permittivity_eV": 0.22, "mean_seconds_for_one_hole_on_16_vCPUs,_with_the_last_two_starting_from_r²SCAN's_orbitals": {"the start in PBEsol": 242, "r²SCAN": 380, "LAK": 438, "HSE06": 2690}, "run_times": ["r²SCAN ground state, with core levels and field gradients, in VASP, 2 runs (180 to 181 atoms): 534 to 735 s each on 16 vCPUs (AMD EPYC, Intel Xeon).", "single points with a core hole in r²SCAN, then LAK, then HSE06, in VASP, 2 runs (181 atoms): 3,395 to 4,109 s each on 16 vCPUs (Intel Xeon).", "LAK ground state, with core levels and field gradients, in VASP (181 atoms): 876 s on 16 vCPUs (AMD EPYC).", "HSE06 ground state, with core levels and field gradients, in VASP (181 atoms): 2,987 s on 16 vCPUs (Intel Xeon)."]}